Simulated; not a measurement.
{"formula": "Ba3SrBi2S", "space_group": "Immm", "property": "refractive index and optical absorption", "method": {"name": "r²SCAN+rVV10 by independent particles, moved to HSE06's gap, without excitons, local fields, phonons or spin–orbit coupling", "program": "dft", "known_error": "In our test on PbTe, whose gap spin–orbit coupling nearly closes, this method falsely made it a solar cell of 28% efficiency."}, "notes": ["If p, d or f levels of Bi form a band edge, spin–orbit coupling mixes them, which can brighten a weak or forbidden transition, though not one that parity forbids, and can shrink the spread between polarisations.", "The onsets share the error of HSE06's gap. In our tests on 56 compounds of Tl, Pb or Bi, HSE06 without spin–orbit coupling missed the measured gap by 0.5 eV on average, and was usually too wide.", "Coordinates of k are in the reciprocal axes of the conventional cell.", "The remaining notes are on the crystal's structure and ground state.", "The ground state's two gaps alone don't show whether spin–orbit coupling has inverted the bands.", "Without spin–orbit coupling, the gap in r²SCAN+rVV10 of a compound of Pb, Bi or Po can be far wider than the real one, as it is in PbTe and Bi₂Te₃.", "With spin–orbit coupling a gap in r²SCAN+rVV10 is usually too narrow, unless the bands are inverted, so it needn't be nearer the real one than the gap without."], "caution": "Some of these results are doubtful; see the notes after them.", "values": {"refractive_index_at_long_wavelengths": 3.01, "electronic_permittivity": 9.08, "refractive_index_at_589_nm": 3.65, "refractive_index_at_589_nm_by_polarisation": {"along a": 3.72, "along b": 3.58, "along c": 3.67}, "birefringence_at_long_wavelengths": 0.167, "birefringence_at_589_nm": 0.144, "abbe_number": null, "onset_of_direct_absorption_at_1_per_μm_eV": 1.2, "onset_above_band_gap_eV": 0.16, "onset_of_direct_absorption_at_10_per_μm_eV": 1.64, "direct_absorption_at_589_nm_per_μm": 24, "efficiency_of_an_ideal_solar_cell_0.5_μm_thick_by_direct_absorption_percent": 28.2}, "structure": {"cell": {"a": 5.567, "b": 5.757, "c": 18.362}, "sites": [["Ba", "2a", 0, 0, 0], ["Ba", "4j", 0.5, 0, 0.324], ["Sr", "2c", 0.5, 0.5, 0], ["Bi", "4j", 0.5, 0, 0.1323], ["S", "2d", 0.5, 0, 0.5]], "relaxed_in": "r²SCAN+rVV10", "starting_structure": "a calculated one from the Alexandria database"}, "ground_state": {"method": "r²SCAN+rVV10", "program": "dft", "energy_above_hull_meV_per_atom": 79, "magnetic_order": "none"}, "notes_on_the_results": {"notes": ["Spin–orbit coupling takes much of HSE06's gap, so this spectrum, which lacks it, may be far from the real one.", "Every transition is moved up by 0.19 eV, which makes the least direct gap 1.06 eV, as in HSE06. That is also its band gap, to within 0.02 eV.", "The transition across r²SCAN+rVV10's least direct gap, at the zone-boundary point k = (0, 0, 1), is weak: its Kane energy 2|p|²/m is 0.88 eV, as a mean over polarisations (2.6 along a, 0.00 along b and 0.00 along c). The first transition at that point whose mean Kane energy is 1 eV or more lies 0.28 eV higher.", "Some polarisation reaches 1 per μm at 1.08 eV, and at 1.34 eV all of them do, a spread of 0.26 eV. By axis, it is first reached at 1.08 eV along a, 1.34 eV along b and 1.22 eV along c.", "Up to 8 eV, the mean ε₂, smoothed by 0.1 eV, has peaks of 11 at 2.8 eV and 12 at 3.7 eV.", "Light of 589 nm lies above the direct gap, so the index there is the real part of a complex one, which we haven't tested and which can change fast with the wavelength. The mean index doesn't rise from 656 nm to 486, where it is 3.59 and 3.29, so it has no Abbe number.", "Sunlight (AM1.5G) offers 46.3 mA/cm² above the band gap of 1.04 eV, of which a film 500 nm thick on a mirror, with no reflection at its front, absorbs 41.3. With only the radiative loss of a perfect absorber with that gap, a film's efficiency would be 28.2%.", "Spin–orbit coupling, which is left out, narrows the least direct gap by 0.52 eV, and may move the onsets by as much. A solar cell's efficiency could be far from this one.", "Spin–orbit coupling may invert these bands, which would make this spectrum's edge false."]}, "run_times": {"this_property": ["HSE06 single point with band energies (7 atoms, 64 k-points, bands at 2 k-points): 21 s on 16 vCPUs (AMD EPYC).", "r²SCAN+rVV10 single point with independent-particle optics (7 atoms, 144 k-points, 108 bands, k·p interpolation between the k-points): 62 s on 4 vCPUs (AMD EPYC).", "r²SCAN+rVV10 single point with independent-particle optics (7 atoms, 144 k-points, 1 k-point for the optics, 34 empty bands): 35 s on 4 vCPUs (AMD EPYC).", "Together these used 12 vCPU-minutes."]}}